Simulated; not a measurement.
{"formula": "FeNi2", "space_group": "C2/m", "property": "electric field gradients and quadrupole couplings", "method": {"name": "r²SCAN", "program": "our DFT code", "known_error": "In our tests on 74 crystals, none a known magnet or with a U, 83 quadrupole couplings lay typically 10% from the measured ones, but small ones can be far off, and in four salts with nearly degenerate d orbitals Fe's Mössbauer splittings were mostly 1.6 to 3 times too large."}, "notes": ["The gradients are for atoms at rest. Vzz is the tensor's principal value of largest size. A coupling is the size of eQVzz/h, for the isotope's tabulated quadrupole moment Q (Stone, IAEA, INDC(NDS)-0833, 2021). A site's number counts its element's sites in the structure's order.", "The gradients are those of the magnetic state, whose order, uneven filling of the orbitals or slight distortion can give a site a gradient or an asymmetry that the structure's symmetry forbids. Where it makes a site's atoms differ, the largest is given. An NQR line leaves out the hyperfine field of that order, which would split it.", "The remaining notes are on the crystal's structure and ground state.", "r²SCAN puts the magnetic metals Cr, Fe and Co too low in energy beside many of their compounds, so one that has been made can seem unstable, most of all where that element is among its competing phases.", "r²SCAN can give a metal moments that are too large, or that the real one lacks, and can choose the wrong order."], "caution": "Some of these results are doubtful; see the notes after them.", "structure": {"cell": {"a": 8.005, "b": 3.504, "c": 5.002, "beta": 109.93}, "sites": [["Fe", "4i", 0.1669, 0, 0.0943], ["Ni", "4i", 0.1666, 0, 0.5876], ["Ni", "4i", 0.4984, 0, 0.2494]], "relaxed_in": "r²SCAN", "starting_structure": "a calculated one from the Alexandria database"}, "values": {"sites": {"Fe": {"Vzz_1e21_V_per_m2": -1.46, "asymmetry": 0.66}, "Ni1": {"Vzz_1e21_V_per_m2": -0.89, "asymmetry": 0.93, "Vzz_axis": "at 46° to its shortest bond (to Fe)", "isotope": "61Ni", "quadrupole_coupling_size_MHz": 3.48, "highest_NQR_line_MHz": 1.97}, "Ni2": {"Vzz_1e21_V_per_m2": 1.09, "asymmetry": 0.78, "Vzz_axis": "along c (towards a neighbouring Ni)", "isotope": "61Ni", "quadrupole_coupling_size_MHz": 4.28, "highest_NQR_line_MHz": 2.35}}}, "ground_state": {"method": "r²SCAN", "program": "our DFT code", "energy_above_hull_meV_per_atom": 62, "magnetic_order": "ferromagnetic"}, "notes_on_the_results": {"notes": ["By Löwdin's projections, Ni1's d orbitals hold 8.82 electrons, and dxy + dx²−y² − (dxz + dyz)/2 − dz² is −0.03, with z along the axis of Vzz; Ni2's d orbitals hold 8.82 electrons, and dxy + dx²−y² − (dxz + dyz)/2 − dz² is +0.03, with z along the axis of Vzz. These counts move charge from anions to cations, so they compare only between sites with like neighbours, and to about 0.03 electron. A positive imbalance makes Vzz more positive, but uneven p orbitals, which aren't counted, often outweigh it.", "The gradient at Ni1 and Ni2 is less sure than the known error says. In our repeats of gradients over 0.3 × 10²¹ V/m² that passed our other checks, our DFT code's and VASP's sizes differed by over a quarter at 17 of 48 sites of Ni and 12 of 44 of Ir, against 4% of all others.", "At Fe, a coarser mesh of k-points may change the gradient by up to a quarter, or by 0.04 × 10²¹ V/m² where it is small.", "Where the asymmetry is near 1, Vzz's sign and axis say little.", "The remaining notes are on the crystal's structure and ground state.", "Another structure of this formula, one from Alexandria in space group I4_1/amd, lies 46 meV per atom below the crystal."]}, "run_times": {"this_property": ["Our DFT code, r²SCAN single point with electric field gradients, 2 runs (6 atoms, spin-polarised): 95 s (3,159 k-points) and 2.1 min (5,808 k-points) on 16 vCPUs (AMD EPYC).", "Our DFT code, r²SCAN single point (6 atoms, 1,470 k-points, spin-polarised): 61 s on 16 vCPUs (AMD EPYC).", "Together these used 76 vCPU-minutes."]}}